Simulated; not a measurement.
{"formula": "SrAg2MnCl6", "space_group": "R-3", "property": "refractive index and optical absorption", "method": {"name": "r²SCAN+U+rVV10 by independent particles, moved to HSE06's gap, without excitons, local fields, phonons or spin–orbit coupling", "program": "dft", "known_error": "We have no test on magnets, and in our tests on 54 other crystals with direct gaps over 1.2 eV, it missed the refractive index measured below the gap by 3% on average."}, "notes": ["In a magnet one shift for all transitions is crude, and those within an ion's own shell, which colour many such crystals, are missing.", "The onsets share the error of HSE06's gap. We have no test on such salts of divalent manganese, and in our tests on ten ionic halides without moments, to which it gave 4 to 6 eV, HSE06 was 1.1 to 2.6 eV narrower than the measured band gap.", "The remaining notes are on the crystal's structure and ground state.", "In our tests on five chlorides and bromides, the gap in r²SCAN with a U was up to 1.5 eV too narrow.", "r²SCAN+U+rVV10 can choose the wrong magnetic order, or give one to a crystal that really has none."], "caution": "The crystal's structure or ground state is in some doubt; see the notes after the results.", "values": {"refractive_index_at_long_wavelengths": 1.79, "electronic_permittivity": 3.21, "refractive_index_at_589_nm": 1.82, "refractive_index_at_589_nm_by_polarisation": {"across c": 1.83, "along c": 1.81}, "birefringence_at_long_wavelengths": 0.02, "birefringence_at_589_nm": 0.022, "abbe_number": 39, "onset_of_direct_absorption_at_1_per_μm_eV": 5.23, "onset_above_band_gap_eV": 0.72, "onset_of_direct_absorption_at_10_per_μm_eV": 6.24, "direct_absorption_at_589_nm_per_μm": 0, "efficiency_of_an_ideal_solar_cell_0.5_μm_thick_by_direct_absorption_percent": 0.0}, "structure": {"cell": {"a": 6.714, "c": 19.647}, "sites": [["Ag", "6c", 0, 0, 0.1864], ["Sr", "3a", 0, 0, 0], ["Mn", "3b", 0, 0, 0.5], ["Cl", "18f", 0.0157, 0.3666, 0.2414]], "relaxed_in": "r²SCAN+U+rVV10 (U = 1.7 eV on Mn)", "starting_structure": "a calculated one from the Alexandria database"}, "ground_state": {"method": "r²SCAN+U+rVV10", "program": "dft", "energy_above_hull_meV_per_atom": 50, "magnetic_order": "ferromagnetic", "kind_of_order_is_decided_in_this_method": false}, "notes_on_the_results": {"notes": ["Every transition is moved up by 1.00 eV, which makes the least direct gap 4.56 eV, as in HSE06. The band gap in HSE06 is 4.51 eV, and without phonons nothing is absorbed between the two.", "The transition across r²SCAN+U+rVV10's least direct gap, at Γ, is forbidden or nearly so: its Kane energy 2|p|²/m is under 0.01 eV. The first transition at that point whose mean Kane energy is 1 eV or more lies 1.05 eV higher.", "Direct absorption that is under 1 per μm, but can still matter in a thick piece, begins at the least direct gap of 4.56 eV.", "Some polarisation reaches 1 per μm at 5.07 eV, and at 5.41 eV all of them do, a spread of 0.34 eV. By axis, it is first reached at 5.07 eV across c and 5.41 eV along c.", "Up to 12 eV, the mean ε₂, smoothed by 0.1 eV, has peaks of 4.2 at 8.3 eV and 3.9 at 11.0 eV.", "The remaining notes are on the crystal's structure and ground state.", "The magnetic order is undecided, since the lowest states are too close to rank with confidence.", "The gap depends on the order: in r²SCAN+U+rVV10 and on the same k-points, another state, with opposed spins and no net moment, has a gap that is 0.09 eV wider."]}, "run_times": {"this_property": ["HSE06 single point with band energies (10 atoms, 25 k-points, bands at 4 k-points, spin-polarised): 25 s on 16 vCPUs (Intel Xeon).", "r²SCAN+U+rVV10 single point with independent-particle optics (10 atoms, 200 k-points, 112 bands, k·p interpolation between the k-points, spin-polarised): 87 s on 16 vCPUs (Intel Xeon).", "r²SCAN+U+rVV10 single point with independent-particle optics (10 atoms, 200 k-points, 1 k-point for the optics, 34 empty bands, spin-polarised): 34 s on 16 vCPUs (Intel Xeon).", "Together these used 39 vCPU-minutes."]}}